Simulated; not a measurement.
{"material": "amorphous Co₇₄P₁₈Zr₈", "nominal_atomic_percent": {"Co": 74.0, "P": 18.0, "Zr": 8.0}, "how_its_cells_were_made": "The learned potential PET-OMat-S 1.0 cooled 4 melts of about 100 atoms (starting temperature 1800 to 2200 K) at 20 to 24 K/ps, with its pressure corrected to DFT's, to 45% of their starting temperature, and then to 300 K in a few ps. VASP, in r²SCAN at one k-point, with collinear spin from a ferromagnetic start, then relaxed each glass's atoms and volume at 0 K. So fast a quench leaves more disorder than a real glass has, and the composition may really crystallise or unmix.", "cell": "Number 4 of 4. One cell's values scatter about the glass's.", "atoms_in_the_cell": {"Co": 74, "P": 18, "Zr": 8}, "structure": {"method": "A learned potential's quench, relaxed in r²SCAN by VASP.", "cubic_cell_side_angstrom": 10.543, "positions_angstrom": {"Co": [[3.73, 4.98, 6.25], [7.56, 6.27, 8.65], [5.53, 3.63, 1.18], [6.37, 1.4, 5.1], [2.75, 0.51, 8.77], [5.45, 5.87, 7.64], [8.02, 6.56, 6.01], [8.75, 8.32, 7.87], [7.06, 3.55, 3.45], [5.21, 9.83, 5.87], [3.86, 8.94, 4.13], [5.05, 10.51, 9.9], [8.84, 5.15, 3.92], [5.0, 1.04, 7.63], [7.21, 1.94, 7.58], [3.4, 8.89, 10.08], [8.08, 1.34, 3.3], [7.62, 2.58, 1.12], [5.54, 7.76, 9.06], [0.07, 9.05, 6.06], [4.71, 10.03, 1.94], [1.16, 2.38, 5.85], [5.87, 8.23, 0.73], [10.16, 6.94, 4.78], [8.26, 7.42, 3.49], [5.43, 3.26, 5.95], [2.5, 8.81, 6.25], [4.88, 5.92, 1.66], [4.07, 6.39, 3.97], [1.77, 6.72, 10.31], [3.5, 2.32, 4.64], [1.27, 4.47, 10.53], [0.65, 5.49, 8.44], [3.32, 2.77, 2.22], [7.55, 3.8, 9.43], [9.82, 2.93, 4.23], [6.54, 5.84, 3.29], [0.8, 3.49, 2.12], [10.13, 4.85, 6.01], [8.9, 1.09, 5.69], [0.94, 0.53, 7.15], [3.2, 7.02, 8.21], [6.99, 9.99, 8.76], [2.48, 0.38, 2.82], [5.46, 5.27, 9.88], [4.07, 2.32, 9.8], [9.41, 9.67, 9.97], [1.32, 10.18, 0.22], [5.65, 1.82, 2.74], [1.67, 6.52, 6.41], [2.58, 5.4, 1.98], [1.89, 7.25, 4.22], [6.54, 8.17, 7.02], [1.54, 2.79, 8.73], [0.08, 8.66, 3.0], [6.49, 9.89, 3.68], [4.19, 9.3, 7.88], [7.4, 4.44, 7.08], [5.93, 5.46, 5.42], [9.68, 7.07, 9.92], [5.39, 3.56, 8.26], [3.16, 0.52, 6.26], [8.49, 1.35, 9.64], [3.16, 4.7, 8.81], [0.09, 0.39, 4.3], [8.67, 8.33, 1.42], [6.21, 7.75, 4.77], [1.83, 2.08, 0.44], [9.28, 0.05, 7.7], [8.34, 8.95, 5.4], [9.97, 2.95, 0.04], [3.36, 2.66, 7.17], [4.29, 7.37, 6.12], [4.68, 4.18, 3.63]], "P": [[8.75, 9.77, 3.32], [5.37, 7.94, 2.76], [9.18, 3.65, 2.19], [3.37, 4.03, 0.42], [0.19, 1.0, 9.46], [1.39, 2.08, 3.67], [9.52, 4.93, 9.7], [6.3, 1.89, 9.81], [0.25, 8.43, 0.75], [7.69, 8.17, 9.96], [3.96, 6.82, 10.41], [4.5, 0.47, 4.0], [10.08, 6.83, 7.08], [7.95, 3.08, 5.48], [1.66, 9.45, 4.29], [1.66, 4.25, 6.97], [7.19, 10.44, 6.58], [3.28, 0.42, 0.63]], "Zr": [[1.03, 8.63, 8.57], [1.79, 4.62, 4.32], [7.61, 5.7, 0.91], [0.01, 6.1, 1.99], [10.19, 0.92, 1.7], [2.68, 8.15, 1.9], [7.16, 10.53, 1.08], [9.69, 2.92, 7.69]]}}, "density": {"method": "The volume that VASP's r²SCAN gave after the learned potential's quench.", "known_error": "Against 31 measured amorphous metals it was 3% high on average, and its root-mean-square error in a change was 9%.", "g_per_cm3": 8.0}}